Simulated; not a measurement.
{"formula": "FeBe4Si", "space_group": "F-43m", "property": "band gap", "method": {"name": "HSE06, without phonons or spin–orbit coupling, but for the values that name the coupling", "program": "dft", "known_error": "In our tests on eight compounds of Cr, Fe, Co or Ni without moments, HSE06's gap was always wider than the measured one, by 0.5 to 2.3 eV, about as much as it lay above plain r²SCAN's."}, "notes": ["HSE06's band edges were sought on its k-mesh, at points where the ground state's bands lie at or near their edges, and where its own levels pointed to a narrower gap. So a place that symmetry doesn't fix is usually taken from those bands, and is only rough.", "Coordinates of k are in the reciprocal axes of the conventional cell."], "structure": {"cell": {"a": 5.81}, "sites": [["Fe", "4a", 0, 0, 0], ["Be", "16e", 0.6257, 0.6257, 0.6257], ["Si", "4c", 0.25, 0.25, 0.25]], "relaxed_in": "r²SCAN", "starting_structure": "a calculated one from the Alexandria database"}, "values": {"band_gap_eV": 1.26, "gap_type": "indirect", "valence_top_at": "near k = (0.17, 0.17, 0)", "conduction_bottom_at": "near k = (0.39, 0, 0)", "least_direct_gap_eV": 1.44, "least_direct_gap_at": "Γ", "band_gap_with_spin_orbit_eV": 1.24}, "ground_state": {"method": "r²SCAN", "program": "dft", "energy_above_hull_meV_per_atom": 0, "band_gap_eV": 0.87, "magnetic_order": "none"}, "notes_on_the_results": {"notes": ["The gap with spin–orbit coupling is HSE06's, less the 0.02 eV that the coupling takes from the gap in r²SCAN on this structure."]}, "run_times": {"this_property": ["HSE06 single point with band energies (6 atoms, 7×7×7 k-mesh, bands at 5 k-points): 8 s on 16 vCPUs (Intel Xeon).", "r²SCAN+SOC single point with band energies (6 atoms, 7×7×7 k-mesh, with a search for the band edges over many further k-points): 6 s on 4 vCPUs (AMD EPYC).", "Together these used 2.5 vCPU-minutes.", "Of these, the runs added for a study of the band edges with spin–orbit coupling (methods run: r²SCAN+SOC) used 24 vCPU-seconds.", "A calculation may also rest on runs that weren't added for it."]}}